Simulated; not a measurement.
{"formula": "HfTe3", "space_group": "P2_1/m", "property": "relaxed structure and formation energy", "method": {"name": "r²SCAN+rVV10", "program": "dft", "known_error": "On layered crystals in our tests, it missed measured formation enthalpies by 0.08 eV per atom and volumes by 1.9% on average. Its competing phases and elements may have used any of our builds. Put on one zero, their energies agreed within 0.13 meV per atom in nine of ten, but about one magnetic run in fifty ended in another state."}, "notes": ["A learned potential took the relaxation's first steps, and DFT finished it. No distortion of lower symmetry was looked for, except any that an order of spins or orbitals brings, so the crystal may be unstable against one.", "The values with spin–orbit coupling rest on a further run, with no atom moved. All the others leave it out.", "The hull is built from a list of measured and predicted phases of these elements, in the same method. Most of those were relaxed by a learned potential and then loosely by DFT, which in a few left the potential's cell as it was.", "In our tests the cohesive energies of 22 transition metals missed by 0.4 eV per atom on average, and a compound carries its elements' errors in proportion.", "The states at the Fermi level are averaged over about 0.1 eV.", "A label such as Te1 counts that element's sites, in the structure's order.", "The formation energy is relative to hcp Hf and trigonal Te.", "Our list of phases has no other structure of this formula, so none was compared."], "structure": {"cell": {"a": 5.891, "b": 3.918, "c": 10.19, "beta": 98.04}, "sites": [["Hf", "2e", 0.2103, 0.25, 0.3334], ["Te", "2e", 0.0718, 0.25, 0.8291], ["Te", "2e", 0.5927, 0.25, 0.8346], ["Te", "2e", 0.7367, 0.25, 0.4487]], "relaxed_in": "r²SCAN+rVV10", "before_relaxation": {"source": "a calculated one from the Materials Project", "space_group": "P2_1/m", "cell": {"a": 5.947, "b": 3.985, "c": 10.419, "beta": 97.83}, "sites": [["Hf", "2e", 0.2127, 0.25, 0.341], ["Te", "2e", 0.0614, 0.25, 0.82], ["Te", "2e", 0.5976, 0.25, 0.8267], ["Te", "2e", 0.7374, 0.25, 0.4505]]}}, "values": {"formation_energy_eV_per_atom": -0.729, "energy_above_hull_meV_per_atom": 13, "cohesive_energy_eV_per_atom": 4.28, "band_gap_eV": 0.0, "states_at_fermi_level_per_eV_per_atom": 0.3, "unenhanced_sommerfeld_coefficient_mJ_per_K2_per_mol_of_atoms": 0.72, "density_g_per_cm3": 8.0, "volume_Å3_per_atom": 29.11, "magnetic_order": "none", "formation_energy_with_spin_orbit_eV_per_atom": -0.724, "band_gap_with_spin_orbit_eV": 0.0, "states_at_fermi_level_with_spin_orbit_per_eV_per_atom": 0.28, "dimensions_of_bonding": 2, "is_polar": false, "nearest_neighbours_Å": {"Te–Te": 2.83, "Hf–Te": 2.93}, "neighbours": {"Hf": "8 Te at 2.93 to 3.17 Å", "Te1": "2 Te at 2.83 and 3.06 Å and 2 Hf at 2.93 Å", "Te2": "2 Te at 2.83 and 3.06 Å and 2 Hf at 2.95 Å", "Te3": "4 Hf (2 at 2.94, 1 at 3.16 and 1 at 3.17 Å)"}, "shortest_distances_of_other_pairs_Å": {"Hf–Hf": 3.92}, "lowest_mixture_of_other_formulas": [{"formula": "HfTe5", "space_group": "Cmcm", "share_of_atoms": 0.5, "formation_energy_eV_per_atom": -0.503, "structure_is_from": "the Materials Project"}, {"formula": "HfTe2", "space_group": "P-3m1", "share_of_atoms": 0.5, "formation_energy_eV_per_atom": -0.981, "structure_is_from": "the Materials Project"}], "energy_above_that_mixture_meV_per_atom": 13}, "notes_on_the_results": {"notes": ["Through its 8 Te, Hf shares faces with 2 Hf, edges with 4 Hf, and corners with 2 Hf.", "The strongest bonds, judged by their lengths, form layers, and the shortest contact between those is Te–Te at 4.17 Å.", "The relaxed crystal is itself among the listed phases, one from the Materials Project, and the Materials Project or the COD lists a sample in its space group.", "No lower state came from starting with parallel spins. The first, coarse run had moments, which died in the relaxation."]}, "run_times": {"relaxation_and_ground_state": ["r²SCAN+rVV10 single point, 4 runs (8 atoms): from 10 s (150 k-points, light settings) to 19 s (150 k-points, spin-polarised, light settings) on 4 vCPUs, summing to 61 s.", "r²SCAN+rVV10 relaxation (8 atoms, 168 k-points, spin-polarised, 7 steps): 5 s on one H100 GPU.", "r²SCAN+rVV10 relaxation, 2 runs (8 atoms): 20 s (168 k-points, spin-polarised, 7 steps) and 38 s (392 k-points, 6 steps) on 16 vCPUs.", "r²SCAN+rVV10 single point with band energies (8 atoms, 192 k-points, bands at 295 k-points): 15 s on 16 vCPUs (AMD EPYC).", "r²SCAN+rVV10 single point with density of states (8 atoms, 80 k-points, 640-point k-mesh for the density of states): 25 s on 4 vCPUs (Intel Xeon 6975P-C).", "r²SCAN+rVV10+SOC single point with density of states (8 atoms, 80 k-points, 640-point k-mesh for the density of states): 28 s on 16 vCPUs (AMD EPYC).", "Together these used 33 vCPU-minutes and 5 s of an H100."]}}